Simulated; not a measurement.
{"formula": "MgTiNi2Bi2", "space_group": "I-42d", "property": "lattice thermal conductivity", "of": {"temperature_K": 300}, "method": {"name": "the phonons' Boltzmann equation with three-phonon, four-phonon and isotope scattering, and wave-like tunnelling between branches, on forces from r²SCAN", "program": "The DFT code, phono3py 4.13 and FourPhonon 1.3, with our own scripts for the force constants", "known_error": "In our test of r²SCAN near 300 K on 44 crystals that are bonded in three dimensions, it lay typically 13% above single crystals' measured values and 50% above polycrystals', and one in ten was off by a factor of 2."}, "notes": ["The crystal is taken as perfectly ordered, and any mixing of its elements on one kind of site, as in a solid solution, would usually lower the conductivity, and greatly if their masses differ widely.", "The conductivity is a mean over directions, for the perfect lattice as it is at 0 K, whether or not that survives to this temperature.", "The force constants were fitted to the forces in 118 randomly displaced supercells, with Born charges found by perturbation theory with r²SCAN.", "The strongest bonds set the cubic forces' share, which says little of a loosely held atom.", "The carriers' medians are weighted by the heat that each mode carries, and that of the free path needn't be the product of the other two. These medians follow whichever modes still carry the heat, so more scattering can raise them.", "Branches are counted from the lowest at each wavevector.", "The phonons' mesh has 810 wavevectors, and a listed mode's share of the heat is that of all its equivalent wavevectors together. The modes nearest Γ also stand for the longer waves that the mesh misses, so their shares, and those of the lowest frequencies, depend on the mesh.", "Tunnelling between branches is in the conductivity, and is left out of the shares of the heat and of the medians.", "Wavevectors q are in the reciprocal axes of the conventional cell.", "The vibrations are calculated without spin–orbit coupling, which can shift them with such heavy atoms.", "The remaining notes are on the crystal's structure and ground state.", "Without spin–orbit coupling, the gap in r²SCAN of a compound of Pb, Bi or Po can be far wider than the real one, as it is in PbTe and Bi₂Te₃."], "values": {"conductivity_W_per_m_K": 6.8, "conductivity_by_axis_W_per_m_K": {"a": 7.0, "b": 7.0, "c": 6.6}, "isotopically_pure_conductivity_W_per_m_K": 6.9, "conductivity_in_100_nm_grains_W_per_m_K": 4.1, "conductivity_by_axis_within_one_100_nm_grain_W_per_m_K": {"a": 4.2, "b": 4.2, "c": 3.9}, "frequency_below_which_heat_is_carried_in_100_nm_grains_cm-1": {"50%": 62, "90%": 98}, "percent_of_heat_by_the_lowest_three_branches_in_100_nm_grains": 69, "lattice_thermal_diffusivity_mm2_per_s": 3.3, "isochoric_heat_capacity_MJ_per_m3_K": 2.05, "heat_carriers": {"median_free_path_nm": 62, "median_speed_km_per_s": 2.2, "median_lifetime_ps": 24, "percent_of_heat_capacity_that_carries_half_the_heat": 1.2}, "frequency_below_which_heat_is_carried_cm-1": {"50%": 53, "90%": 89}, "percent_of_heat_by_frequency_cm-1": {"0 to 20": 8, "20 to 40": 24, "40 to 60": 28, "60 to 80": 24, "80 to 100": 10, "100 to 120": 3, "over 120": 2}, "percent_of_heat_by_branch": {"1": 25, "2": 24, "3": 30, "4": 4, "5": 2, "6": 2, "7 to 36": 12}, "modes_that_carry_the_most_heat": [{"branch": 3, "at": "q = (1/9, 0, 1/5)", "equivalent_wavevectors": 8, "frequency_cm-1": 35, "speed_km_per_s": 4.2, "lifetime_ps": 51, "percent_of_heat": 3.8}, {"branch": 3, "at": "q = (1/9, 1/9, 1/5)", "equivalent_wavevectors": 8, "frequency_cm-1": 44, "speed_km_per_s": 4.1, "lifetime_ps": 54, "percent_of_heat": 3.4}, {"branch": 3, "at": "q = (1/9, 0, 0)", "equivalent_wavevectors": 4, "frequency_cm-1": 27, "speed_km_per_s": 4.4, "lifetime_ps": 67, "percent_of_heat": 3.3}, {"branch": 3, "at": "q = (2/9, 1/9, 1/5)", "equivalent_wavevectors": 16, "frequency_cm-1": 61, "speed_km_per_s": 3.7, "lifetime_ps": 25, "percent_of_heat": 2.2}, {"branch": 1, "at": "q = (1/9, 0, 1/5)", "equivalent_wavevectors": 8, "frequency_cm-1": 20, "speed_km_per_s": 2.4, "lifetime_ps": 88, "percent_of_heat": 2.1}, {"branch": 2, "at": "q = (1/9, 0, 0)", "equivalent_wavevectors": 4, "frequency_cm-1": 15, "speed_km_per_s": 2.4, "lifetime_ps": 140, "percent_of_heat": 2.1}, {"branch": 3, "at": "q = (1/9, 1/9, 0)", "equivalent_wavevectors": 4, "frequency_cm-1": 37, "speed_km_per_s": 4.1, "lifetime_ps": 50, "percent_of_heat": 1.9}, {"branch": 1, "at": "q = (1/9, 0, 0)", "equivalent_wavevectors": 4, "frequency_cm-1": 15, "speed_km_per_s": 2.4, "lifetime_ps": 130, "percent_of_heat": 1.9}], "heat_capacity_weighted_anharmonic_linewidth_percent_of_frequency": 0.72, "cubic_forces_at_classical_thermal_displacements_percent_of_harmonic": 16, "four_phonon_percent_of_heat_carrying_phonons_scattering": 5, "tunnelling_percent_of_conductivity": 2}, "structure": {"cell": {"a": 6.1, "c": 12.234}, "sites": [["Mg", "4a", 0, 0, 0], ["Ti", "4b", 0, 0, 0.5], ["Ni", "8d", 0.272, 0.25, 0.125], ["Bi", "8c", 0, 0, 0.2455]], "relaxed_in": "r²SCAN", "starting_structure": "a calculated one from the Open Quantum Materials Database"}, "ground_state": {"method": "r²SCAN", "program": "dft", "energy_above_hull_meV_per_atom": 0, "magnetic_order": "none"}, "notes_on_the_results": {"notes": ["The conductivity would be 6% higher without four-phonon scattering, and 1% lower in the relaxation-time approximation.", "Our own correction for the longest sound waves, which phono3py's mesh samples poorly, gives 10% of the conductivity.", "The grains' walls are taken to scatter every phonon. The conductivity in grains includes 0.17 W/(m K) of tunnelling, which was calculated again with the walls' scattering added to the modes' widths. The values by axis within one grain include tunnelling.", "By the fitted force constants, the lowest optical mode at Γ is 78 cm⁻¹, moving the atoms mostly perpendicular to c, with 86% of its kinetic energy on Bi; and the lowest mode of the waves that double the cell, at the zone-boundary point q = (0, 0, 1), is 56 cm⁻¹, moving the atoms mostly perpendicular to c, with 76% of its kinetic energy on Bi and 16% on Ni. A mode can be low because its atoms are heavy, so these shares needn't show which atom is held most loosely.", "A separate calculation of its harmonic spectrum, by frozen waves, found no imaginary mode at its own wavevectors."]}, "run_times": {"this_property": ["Drawing of randomly displaced supercells: 2 s on 4 vCPUs (AMD EPYC).", "r²SCAN single point, 122 runs: from 20 s (36 atoms, 32 k-points) to 2.3 min (60 atoms, 60 k-points) on 16 vCPUs, summing to 93 min.", "r²SCAN DFPT permittivity and Born charges with their ground state (12 atoms, 200 k-points, further k-points of its own for the field's response): 70 s on 16 vCPUs (AMD EPYC).", "phono3py and FourPhonon, phonon Boltzmann transport with three-phonon scattering and randomly sampled four-phonon processes, after a fit of force constants to given forces (12 atoms, 810 three-phonon q-points): 3.8 min on 16 vCPUs (AMD EPYC).", "Together these used 26 vCPU-hours."]}}